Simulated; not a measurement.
{"material": "amorphous Al₀.₈Ta₀.₂O₁.₇ on monolayer WS₂", "family": "amorphous insulators on monolayer channels", "design": {"channel": "WS2", "host": "Al", "guest": "Ta", "share": 0.2, "nitrogen": 0}, "what": "one periodic stack of amorphous Al₀.₈Ta₀.₂O₁.₇ and monolayer WS₂, with two interfaces", "formula": "Al37Ta9W12H8O82S24", "method": "A stack is periodic, with one perfect trigonal prismatic sheet of 12 formula units between the two faces of a film of the insulator. The film was melted and quenched alone by the learned potential PET-MAD, with every mass set to 25 u, and four hydrogens on each face, which extra anions balance (two H₂O in an oxide). Restraints kept it within 21 Å, the anions apart, and each hydrogen on an anion near its face. That potential, with D3's dispersion, laid the sheet on the film and set the stack's height. Then r²SCAN+rVV10 relaxed its atoms for up to about eight steps at Γ, and r²SCAN at one other k-point lined up the sheet and the film's middle by the potentials at their atoms. The insulator's edges are medians over 6 cells of the glass alone, which PET-MAD quenched and r²SCAN relaxed. They are from PBE0 with 1/ε∞ of exact exchange, in one snapshot of PET-MAD's zero-point and 300 K vibrations. The sheet is cut from the 2H crystal, as r²SCAN+rVV10 relaxes that. Its edges are the free sheet's in HSE06, each moved as spin–orbit coupling moves r²SCAN's. The code is our DFT code, but for the crystal, the spin–orbit shifts and the glass's ε∞, which are VASP's.", "check_against_measurements": {"summary": "This method failed its check, against 20 barriers for holes by photoemission on MoS₂ and WS₂ of one or more layers. A change of insulator was 1.31 eV off (root mean square), where 0.5 was allowed and predicting no change gives 1.28. The values were 1.0 eV off, and the worst, one each of TiO₂ and ZnO, 2.5 eV. Three changes of channel on silica were 0.95 eV off, against 0.57. Six conduction edges by internal photoemission were from 0.4 eV too low to 1.4 eV too high. These figures are from before hydrogen was tethered to the anions in the melt. The channel's gap, which the barrier for electrons subtracts, is unchecked, as are the density, the permittivity and the bonds.", "properties": {}}, "caveats": ["The barriers rest on the dipoles of the film's faces, which the potential and the assumed amount of hydrogen set, and the standard errors leave that out. The potential feels no long-range field, and nothing keeps a film unpolarised. So a stack's barriers are for the film's middle, between faces whose own can differ by 2 eV. An insulator that is grown on a sheet may meet it quite differently, and its screening of the sheet's gap isn't included.", "A stack has a gap if r²SCAN gives it over 0.3 eV at its one k-point. The others are averaged in, and the mean is unsound if they are the majority.", "By our own rule, a cell is partly crystallised if its cations' strongest Bragg peak is over half a perfect crystal's. Glassy ones have 0.15 to 0.4 of it, and some lie between.", "The hybrid's gaps of these glasses can miss those of real films by about 2 eV either way. Silica's is 9.9 eV against a measured 8.9 (Afanas'ev and Stesmans, 2000).", "The quick quench leaves defects in some films, such as molecules of water, or silicon with under four anions."], "against_photoemission": "This very pair wasn't compared. In the check's Al₂O₃ on monolayer WS₂, the barrier for holes is 0.32 eV above one group's measured value. This design may miss by another amount.", "this_stack": {"electron_barrier_ev": 2.12, "hole_barrier_ev": 2.878, "r2scan_gap_at_one_k_point_ev": 2.454}, "mean_of_all_stacks": {"electron_barrier_ev": 1.822, "hole_barrier_ev": 3.184, "percent_with_a_gap": 100.0}, "partly_crystallised": false, "strongest_bragg_peak_of_the_cations": 0.297, "closest_pair_across_without_hydrogen": {"atoms": "S–O", "angstrom": 2.87}, "hydrogens_on_no_anion": 0, "oxygens_with_two_or_more_hydrogens": 1, "quench_ps": 14.7, "structure_from_learned_potential": {"lattice_angstrom": [[10.97, 0.0, 0.0], [-5.485, 9.5, 0.0], [0.0, 0.0, 25.182]], "sites_fractional": [["W", 0.1758, 0.6766, 0.0651], ["S", 0.842, 0.3436, 0.0025], ["S", 0.8424, 0.3436, 0.1263], ["W", 0.3432, 0.0094, 0.0644], ["S", 0.0088, 0.6763, 0.0031], ["S", 0.0081, 0.6763, 0.1269], ["W", 0.176, 0.1769, 0.0643], ["S", 0.8429, 0.8435, 0.0023], ["S", 0.8419, 0.8431, 0.1263], ["W", 0.342, 0.5098, 0.0647], ["S", 0.009, 0.1763, 0.0024], ["S", 0.0089, 0.1771, 0.126], ["W", 0.509, 0.8424, 0.0654], ["S", 0.1759, 0.511, 0.0027], ["S", 0.1751, 0.5096, 0.1269], ["W", 0.5084, 0.3431, 0.0645], ["S", 0.1757, 0.0092, 0.0026], ["S", 0.1768, 0.0097, 0.1258], ["W", 0.6749, 0.6771, 0.0641], ["S", 0.3423, 0.3433, 0.0026], ["S", 0.3421, 0.3427, 0.1266], ["W", 0.8424, 0.0096, 0.0644], ["S", 0.5079, 0.6767, 0.0025], ["S", 0.5088, 0.6756, 0.1268], ["W", 0.676, 0.1771, 0.0647], ["S", 0.3439, 0.8434, 0.0037], ["S", 0.3422, 0.8436, 0.1272], ["W", 0.8419, 0.5098, 0.0647], ["S", 0.5093, 0.1766, 0.0025], ["S", 0.5083, 0.1762, 0.1259], ["W", 0.0084, 0.8425, 0.0645], ["S", 0.6756, 0.5097, 0.0023], ["S", 0.6747, 0.511, 0.1255], ["W", 0.009, 0.3439, 0.0643], ["S", 0.6752, 0.0096, 0.003], ["S", 0.6768, 0.011, 0.1268], ["O", 0.8628, 0.5753, 0.6185], ["Al", 0.1533, 0.0776, 0.3888], ["Al", 0.7458, 0.4927, 0.5663], ["Ta", 0.4423, 0.5432, 0.4144], ["O", 0.1359, 0.313, 0.2515], ["Al", 0.01, 0.1535, 0.278], ["O", 0.7394, 0.6903, 0.7052], ["O", 0.3119, 0.1895, 0.627], ["O", 0.5679, 0.1273, 0.2979], ["O", 0.7594, 0.1547, 0.4637], ["Al", 0.4079, 0.2676, 0.5576], ["O", 0.8639, 0.7168, 0.7998], ["O", 0.2681, 0.4824, 0.3525], ["Ta", 0.9052, 0.7569, 0.6661], ["O", 0.8424, 0.8432, 0.6134], ["O", 0.045, 0.0302, 0.2321], ["O", 0.5179, 0.2254, 0.8022], ["O", 0.5411, 0.5945, 0.6376], ["Al", 0.3459, 0.9123, 0.7505], ["O", 0.5522, 0.1668, 0.4242], ["O", 0.9284, 0.6393, 0.3382], ["O", 0.3383, 0.4012, 0.5566], ["Al", 0.1669, 0.5293, 0.3938], ["O", 0.7439, 0.6805, 0.2622], ["Al", 0.1849, 0.041, 0.2735], ["O", 0.1772, 0.6922, 0.3845], ["Al", 0.6722, 0.2847, 0.4741], ["O", 0.6577, 0.3441, 0.2173], ["O", 0.103, 0.0918, 0.3222], ["Al", 0.683, 0.9772, 0.5048], ["O", 0.3337, 0.7502, 0.7947], ["Al", 0.3753, 0.9511, 0.5385], ["Al", 0.8694, 0.2772, 0.5661], ["O", 0.8998, 0.08, 0.6653], ["O", 0.0479, 0.3783, 0.5424], ["O", 0.3159, 0.6157, 0.4376], ["Al", 0.1776, 0.0277, 0.5972], ["O", 0.8774, 0.3255, 0.6342], ["O", 0.0545, 0.2124, 0.7403], ["O", 0.0708, 0.6262, 0.8019], ["O", 0.2035, 0.7409, 0.9051], ["Ta", 0.9134, 0.1945, 0.4066], ["O", 0.7407, 0.6445, 0.5405], ["O", 0.5051, 0.2785, 0.4962], ["O", 0.8131, 0.9292, 0.4819], ["O", 0.9573, 0.6325, 0.7059], ["Al", 0.3315, 0.1133, 0.7991], ["O", 0.5797, 0.6283, 0.3628], ["O", 0.0876, 0.8886, 0.3975], ["Al", 0.3903, 0.2201, 0.6896], ["O", 0.3666, 0.3578, 0.7215], ["O", 0.388, 0.648, 0.576], ["Al", 0.5933, 0.3933, 0.7704], ["O", 0.0344, 0.1317, 0.4186], ["Al", 0.2144, 0.764, 0.8386], ["O", 0.2067, 0.8993, 0.3006], ["O", 0.2688, 0.9344, 0.8145], ["Al", 0.1526, 0.9105, 0.4636], ["O", 0.8219, 0.1008, 0.2536], ["O", 0.6418, 0.764, 0.8421], ["O", 0.5462, 0.9849, 0.5432], ["O", 0.2457, 0.7733, 0.706], ["O", 0.796, 0.9383, 0.7612], ["Ta", 0.4904, 0.5763, 0.7073], ["O", 0.7641, 0.4192, 0.777], ["Al", 0.7823, 0.9749, 0.6161], ["O", 0.9467, 0.2132, 0.3321], ["Ta", 0.8827, 0.8572, 0.5317], ["Al", 0.2739, 0.4293, 0.2872], ["Al", 0.4096, 0.2058, 0.4331], ["O", 0.3623, 0.1508, 0.261], ["O", 0.2339, 0.0937, 0.456], ["O", 0.58, 0.5454, 0.7757], ["Al", 0.9524, 0.261, 0.6892], ["Al", 0.9093, 0.5852, 0.7735], ["Al", 0.7518, 0.16, 0.3071], ["O", 0.815, 0.3425, 0.321], ["O", 0.562, 0.7553, 0.7404], ["O", 0.0049, 0.9124, 0.7112], ["Al", 0.2195, 0.3024, 0.7702], ["O", 0.4382, 0.5071, 0.2631], ["Al", 0.3524, 0.7966, 0.4278], ["Al", 0.7157, 0.7453, 0.7727], ["O", 0.6187, 0.9171, 0.651], ["Ta", 0.1986, 0.4594, 0.5883], ["O", 0.5656, 0.4202, 0.5811], ["O", 0.1237, 0.5882, 0.6203], ["Al", 0.5018, 0.8401, 0.5934], ["O", 0.7232, 0.0674, 0.3678], ["O", 0.127, 0.3401, 0.6427], ["O", 0.3224, 0.5791, 0.695], ["O", 0.6101, 0.4198, 0.3158], ["O", 0.5253, 0.5933, 0.4817], ["O", 0.64, 0.8164, 0.5593], ["Ta", 0.7802, 0.4659, 0.3553], ["Ta", 0.5334, 0.5871, 0.5583], ["Al", 0.6591, 0.9627, 0.7224], ["O", 0.7715, 0.3569, 0.536], ["O", 0.5731, 0.2983, 0.7059], ["Al", 0.0987, 0.777, 0.3512], ["Ta", 0.2033, 0.5851, 0.7506], ["Al", 0.9528, 0.0347, 0.7249], ["O", 0.3145, 0.067, 0.5503], ["O", 0.0016, 0.8049, 0.4998], ["O", 0.2395, 0.1947, 0.8137], ["Al", 0.388, 0.0271, 0.3271], ["O", 0.0116, 0.3894, 0.4164], ["O", 0.3212, 0.0651, 0.7287], ["Al", 0.5418, 0.2638, 0.2686], ["Al", 0.5924, 0.575, 0.297], ["O", 0.5394, 0.8859, 0.4515], ["Al", 0.5827, 0.0287, 0.409], ["O", 0.3478, 0.8588, 0.5999], ["O", 0.338, 0.1293, 0.3668], ["O", 0.2828, 0.8621, 0.4791], ["O", 0.5311, 0.0071, 0.7473], ["O", 0.7754, 0.1698, 0.7262], ["O", 0.041, 0.0223, 0.56], ["O", 0.8063, 0.0933, 0.563], ["O", 0.758, 0.4306, 0.4273], ["O", 0.1068, 0.8557, 0.6259], ["Al", 0.9557, 0.5033, 0.6568], ["Al", 0.6398, 0.2026, 0.7475], ["O", 0.4201, 0.9215, 0.3727], ["O", 0.2353, 0.4635, 0.7909], ["Al", 0.2025, 0.7678, 0.639], ["O", 0.3967, 0.3611, 0.4156], ["O", 0.0278, 0.449, 0.7156], ["H", 0.7189, 0.4441, 0.2201], ["H", 0.7793, 0.0632, 0.2195], ["H", 0.0574, 0.0513, 0.1947], ["H", 0.7443, 0.7313, 0.2312], ["H", 0.6877, 0.8623, 0.8518], ["H", 0.1827, 0.6536, 0.9214], ["H", 0.95, 0.8056, 0.8039], ["H", 0.545, 0.7385, 0.8339]]}, "structure_after_r2scan": {"lattice_angstrom": [[10.97, 0.0, 0.0], [-5.485, 9.5, 0.0], [0.0, 0.0, 25.182]], "sites_fractional": [["W", 0.1867, 0.6868, 0.0639], ["S", 0.8529, 0.3532, 0.0013], ["S", 0.8532, 0.3529, 0.1261], ["W", 0.354, 0.0192, 0.0632], ["S", 0.0189, 0.6854, 0.0018], ["S", 0.0194, 0.6865, 0.1262], ["W", 0.1867, 0.1865, 0.0633], ["S", 0.8531, 0.853, 0.0008], ["S", 0.8522, 0.8522, 0.1254], ["W", 0.3531, 0.5192, 0.0638], ["S", 0.02, 0.1868, 0.001], ["S", 0.0197, 0.1865, 0.1255], ["W", 0.5197, 0.8525, 0.0641], ["S", 0.1864, 0.5197, 0.0017], ["S", 0.1864, 0.5195, 0.1261], ["W", 0.5193, 0.3524, 0.0635], ["S", 0.1866, 0.0192, 0.0009], ["S", 0.1876, 0.0192, 0.125], ["W", 0.6859, 0.6862, 0.063], ["S", 0.3531, 0.353, 0.0011], ["S", 0.3528, 0.3523, 0.1262], ["W", 0.8535, 0.0197, 0.0632], ["S", 0.5188, 0.6863, 0.0012], ["S", 0.52, 0.6854, 0.1261], ["W", 0.6865, 0.1868, 0.0637], ["S", 0.3547, 0.853, 0.0019], ["S", 0.3532, 0.8532, 0.1264], ["W", 0.8526, 0.5193, 0.0639], ["S", 0.5202, 0.1863, 0.001], ["S", 0.5186, 0.1851, 0.1254], ["W", 0.0193, 0.8524, 0.0633], ["S", 0.6862, 0.5191, 0.001], ["S", 0.6854, 0.5206, 0.1252], ["W", 0.0194, 0.353, 0.0636], ["S", 0.6858, 0.0193, 0.0015], ["S", 0.6873, 0.0201, 0.1259], ["O", 0.8585, 0.5726, 0.6187], ["Al", 0.1526, 0.0771, 0.3884], ["Al", 0.7427, 0.4914, 0.5661], ["Ta", 0.4387, 0.5406, 0.4137], ["O", 0.1328, 0.3132, 0.2517], ["Al", 0.0092, 0.1528, 0.2782], ["O", 0.7384, 0.6882, 0.7061], ["O", 0.3098, 0.1869, 0.6266], ["O", 0.5679, 0.1261, 0.2975], ["O", 0.7545, 0.1513, 0.4637], ["Al", 0.4034, 0.265, 0.5571], ["O", 0.855, 0.708, 0.7999], ["O", 0.2648, 0.4792, 0.3534], ["Ta", 0.9028, 0.7561, 0.6662], ["O", 0.8388, 0.8411, 0.6134], ["O", 0.0416, 0.0254, 0.2333], ["O", 0.5171, 0.2249, 0.8019], ["O", 0.5393, 0.592, 0.638], ["Al", 0.3431, 0.9118, 0.7501], ["O", 0.5514, 0.1668, 0.4234], ["O", 0.9276, 0.6368, 0.3389], ["O", 0.3338, 0.3985, 0.5573], ["Al", 0.1641, 0.5278, 0.3947], ["O", 0.7415, 0.6667, 0.2618], ["Al", 0.1861, 0.0414, 0.2734], ["O", 0.1776, 0.6916, 0.3841], ["Al", 0.6694, 0.2833, 0.4741], ["O", 0.6596, 0.3482, 0.2176], ["O", 0.1047, 0.0939, 0.3218], ["Al", 0.6802, 0.9753, 0.5049], ["O", 0.3299, 0.75, 0.7929], ["Al", 0.3725, 0.9491, 0.5378], ["Al", 0.8653, 0.2747, 0.5665], ["O", 0.8947, 0.0769, 0.6662], ["O", 0.0443, 0.3757, 0.5432], ["O", 0.3134, 0.6142, 0.4383], ["Al", 0.1737, 0.0254, 0.5971], ["O", 0.8727, 0.3225, 0.6346], ["O", 0.0505, 0.2097, 0.7413], ["O", 0.0685, 0.6254, 0.8018], ["O", 0.203, 0.7357, 0.904], ["Ta", 0.912, 0.192, 0.4069], ["O", 0.738, 0.6437, 0.5408], ["O", 0.5011, 0.2744, 0.4962], ["O", 0.8112, 0.9286, 0.4815], ["O", 0.957, 0.6322, 0.7055], ["Al", 0.3303, 0.1136, 0.7995], ["O", 0.5783, 0.6274, 0.3631], ["O", 0.0855, 0.8874, 0.3971], ["Al", 0.3873, 0.2186, 0.6893], ["O", 0.3613, 0.3547, 0.7205], ["O", 0.3849, 0.6447, 0.5762], ["Al", 0.5919, 0.3921, 0.7698], ["O", 0.0342, 0.1306, 0.4183], ["Al", 0.2129, 0.7638, 0.8378], ["O", 0.2063, 0.8988, 0.3007], ["O", 0.2697, 0.9354, 0.815], ["Al", 0.1504, 0.9095, 0.4633], ["O", 0.8206, 0.0975, 0.2545], ["O", 0.6501, 0.759, 0.8439], ["O", 0.5435, 0.9835, 0.5432], ["O", 0.2446, 0.7739, 0.7047], ["O", 0.7905, 0.9341, 0.7612], ["Ta", 0.4844, 0.5737, 0.7071], ["O", 0.7625, 0.4167, 0.7751], ["Al", 0.7791, 0.9729, 0.6164], ["O", 0.9463, 0.2126, 0.3326], ["Ta", 0.8804, 0.8567, 0.5316], ["Al", 0.2706, 0.4272, 0.2878], ["Al", 0.4081, 0.204, 0.4324], ["O", 0.3627, 0.1504, 0.2603], ["O", 0.2321, 0.0926, 0.4555], ["O", 0.5736, 0.5412, 0.7755], ["Al", 0.9485, 0.2587, 0.6897], ["Al", 0.9078, 0.5836, 0.7727], ["Al", 0.7517, 0.1593, 0.3077], ["O", 0.8117, 0.34, 0.3235], ["O", 0.5573, 0.7522, 0.7402], ["O", 0.0033, 0.9132, 0.7099], ["Al", 0.2173, 0.3015, 0.7699], ["O", 0.4351, 0.5077, 0.2642], ["Al", 0.3513, 0.7952, 0.4273], ["Al", 0.7112, 0.7422, 0.7725], ["O", 0.6148, 0.9143, 0.6508], ["Ta", 0.1946, 0.4559, 0.5891], ["O", 0.5618, 0.4187, 0.5798], ["O", 0.119, 0.585, 0.6205], ["Al", 0.4982, 0.8371, 0.5929], ["O", 0.722, 0.0652, 0.368], ["O", 0.1215, 0.3362, 0.6433], ["O", 0.3178, 0.5774, 0.6922], ["O", 0.6061, 0.4158, 0.3162], ["O", 0.5202, 0.5876, 0.4818], ["O", 0.6364, 0.8139, 0.5589], ["Ta", 0.7769, 0.4651, 0.3563], ["Ta", 0.5303, 0.5852, 0.558], ["Al", 0.6557, 0.961, 0.7224], ["O", 0.7677, 0.3543, 0.5363], ["O", 0.5696, 0.2963, 0.7053], ["Al", 0.0976, 0.7755, 0.3512], ["Ta", 0.2013, 0.5862, 0.749], ["Al", 0.9487, 0.0321, 0.7258], ["O", 0.3089, 0.0628, 0.5498], ["O", 0.0001, 0.8047, 0.5002], ["O", 0.242, 0.1988, 0.8145], ["Al", 0.3885, 0.0261, 0.3269], ["O", 0.0092, 0.3872, 0.4173], ["O", 0.3185, 0.0647, 0.729], ["Al", 0.5423, 0.2632, 0.2682], ["Al", 0.5896, 0.571, 0.2974], ["O", 0.538, 0.8835, 0.4515], ["Al", 0.5828, 0.0284, 0.4097], ["O", 0.3435, 0.8546, 0.5986], ["O", 0.3364, 0.1265, 0.3666], ["O", 0.281, 0.8613, 0.4782], ["O", 0.5282, 0.0063, 0.7467], ["O", 0.7726, 0.1677, 0.7265], ["O", 0.0372, 0.0222, 0.5603], ["O", 0.8037, 0.0909, 0.5634], ["O", 0.7542, 0.4311, 0.4283], ["O", 0.1029, 0.8526, 0.6249], ["Al", 0.951, 0.5004, 0.6569], ["Al", 0.6383, 0.2021, 0.7473], ["O", 0.4208, 0.9212, 0.3727], ["O", 0.2381, 0.466, 0.7884], ["Al", 0.1987, 0.7651, 0.6379], ["O", 0.3959, 0.3594, 0.4148], ["O", 0.0236, 0.4466, 0.7159], ["H", 0.7148, 0.4491, 0.2204], ["H", 0.7795, 0.0631, 0.22], ["H", 0.0415, 0.0292, 0.1951], ["H", 0.7727, 0.755, 0.2444], ["H", 0.6485, 0.846, 0.8475], ["H", 0.1598, 0.6414, 0.9175], ["H", 0.9159, 0.7717, 0.8267], ["H", 0.5547, 0.6835, 0.8501]]}, "definitions": "The barrier for holes is the channel's valence edge less the insulator's, and that for electrons is the insulator's conduction edge less the channel's. By our own rule, the glass's valence edge passes over one filled level for every 20 anions, which in oxides usually puts it 0.2 to 0.7 eV under the highest, and with nitrogen can put it further. Its conduction edge passes over up to as many empty levels that are spread over fewer than ten atoms.", "run_times": ["r²SCAN and HSE06 on the channel in our DFT code, 2 runs (3 to 12 atoms): 22 to 28 s each on 16 vCPUs (AMD EPYC, Intel Xeon).", "melt, quench and vibrations of the glass with PET-MAD, 6 runs (119 atoms): 1,177 to 2,408 s each on 4 vCPUs (AMD EPYC, Intel Xeon).", "r²SCAN relaxation of the glass in our DFT code, 6 runs (119 atoms): 113 to 443 s each on 16 vCPUs (AMD EPYC, Intel Xeon).", "levels of the glass in our DFT code, once with HSE06 and twice with dielectric-dependent PBE0, 6 runs (119 atoms): 193 to 352 s each on 16 vCPUs (AMD EPYC, Intel Xeon).", "melt and quench of the film with PET-MAD, 16 runs (136 atoms): 1,854 to 2,427 s each on 4 vCPUs (AMD EPYC).", "relaxation of the sheet on the film with PET-MAD and D3, 16 runs (172 atoms): 475 to 859 s each on 4 vCPUs (AMD EPYC).", "r²SCAN+rVV10 relaxation of the stack in our DFT code, 16 runs (172 atoms): 51 to 138 s each on 16 vCPUs (AMD EPYC, Intel Xeon)."]}